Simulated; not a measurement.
{"formula": "FeCu3", "space_group": "P4/mmm", "property": "optical response and colour of a metal", "method": {"name": "r²SCAN", "program": "dft", "known_error": "In our tests on 21 metals, its reflectance near 633 nm missed the measured one by 4 percentage points in the median, but by 19 to 28 in copper, TiN and AuAl₂, and in an earlier test by 38 in VN."}, "notes": ["The spectrum is that of independent particles, without local fields or spin–orbit coupling. The free electrons' damping isn't calculated, but taken as 0.1 eV. The transitions between bands are smeared by 0.1 eV, and their lifetimes, which would smooth peaks and dips, are left out.", "A reflectance is a flat surface's at normal incidence, and the colour is that of its mirror reflection in daylight. They and ε are means over polarisations. The film is free-standing and has that mean ε, and the sunlight is AM1.5G. The sphere is far smaller than the wavelength, and a value for a range is a mean over photon energy.", "r²SCAN puts the filled d bands of Cu too high, so any transitions from them begin too low, in a true metal by some tenths of an eV. These are the figures of the magnetic order that is given, and can change much with that order. The plasma energy and colour can be far off if the moments are false.", "The lowest plasmon is taken as the first energy at which ε₁ rises through zero with an ε₂ under 2, or under 5 if that zero is sharp. The strongest peak of energy loss can lie far higher. Over 8 eV ε₁ often grazes zero, so the plasmon can be many eV wide, and another zero could have counted. Its energy hasn't been tested against measurement.", "The remaining notes are on the crystal's structure and ground state.", "r²SCAN puts the magnetic metals Cr, Fe and Co too low in energy beside many of their compounds, so one that has been made can seem unstable, most of all where that element is among its competing phases.", "r²SCAN can give a metal moments that are too large, or that the real one lacks, and can choose the wrong order."], "caution": "The crystal's structure or ground state is in some doubt; see the notes after the results.", "values": {"unscreened_plasma_energy_of_free_electrons_eV": 5.51, "least_unscreened_plasma_energy_over_polarisations_eV": 4.6, "polarisation_of_plasmon_and_onset": "across c", "lowest_plasmon_eV": 11.15, "interband_onset_eV": null, "reflectance_percent": {"450 nm": 57, "550 nm": 67, "633 nm": 66, "650 nm": 67}, "permittivity_at_633_nm": {"ε1": -11, "ε2": 17}, "interband_ε2": {"0.5 eV": 152, "0.75 eV": 79, "1 eV": 37, "1.25 eV": 23, "1.5 eV": 18, "2 eV": 17, "3 eV": 10, "5 eV": 5.7}, "plasmonic_quality_−ε1/ε2_at_633_nm": 0.66, "colour_CIELAB": {"L*": 85, "a*": -4, "b*": 7, "C*": 8}, "sunlight_absorbed_by_an_opaque_piece_percent": 28, "daylight_through_a_10_nm_film_percent": 25, "width_of_hyperbolic_range_eV": 0.0, "absorption_of_a_small_sphere_in_water_um2_per_um3": {"400 to 700 nm": 19, "700 to 1350 nm": 3.8}, "mean_interband_ε2_from_800_to_2500_nm": 54}, "structure": {"cell": {"a": 2.522, "c": 7.311}, "sites": [["Fe", "1a", 0, 0, 0], ["Cu", "1b", 0, 0, 0.5], ["Cu", "2h", 0.5, 0.5, 0.2542]], "relaxed_in": "r²SCAN", "starting_structure": "a calculated one from the Alexandria database"}, "ground_state": {"method": "r²SCAN", "program": "dft", "energy_above_hull_meV_per_atom": 76, "magnetic_order": "antiferromagnetic", "kind_of_order_is_decided_in_this_method": false}, "notes_on_the_results": {"notes": ["The free electrons' plasma energy is 5.51 eV (5.9 across c and 4.6 along c). The plasmon is given for light polarised across c, where the crystal conducts best. That polarisation's ε₁ first rises through zero at 4.85 eV, but with an ε₂ of 5.5 that is too damped to count as a plasmon. The lowest zero that is sharp, or has little loss, is the plasmon at 11.15 eV. By axis, the lowest plasmons are: none under 8 eV (a zero at 4.85 eV is too damped) across c and 5.02 eV along c.", "Up to 8 eV, the mean ε₂ of the transitions between bands has a local peak of 7.0 at 5.2 eV. For light polarised across c, the ε₂ of the transitions between bands is already over 1 at 0.3 eV, the lowest energy that is looked at, so no onset is given. A clear window, in which it stays under 1 just above the plasmon, is looked for only where the plasmon lies under 5 eV.", "At 633 nm, by axis, ε is −7.9 + 15i across c and −18 + 20i along c. Depending on the polarisation, it reflects 62% across c and 73% along c, a contrast of 12 points by the unrounded values.", "Between 0.5 and 5 eV, a small sphere of it in water absorbs with its most prominent peak at 4.28 eV, where its cross-section for each volume is 81 μm² per μm³ and ε is −2.4 + 5.0i for the polarisation that absorbs most. The sphere's plasmon needs ε₁ near −3.5 and a small ε₂.", "From 5.12 eV to 5.70 eV, ε₁ is negative for one polarisation and positive for another, and that is the widest of several such stretches. But to count as hyperbolic it has to be larger in size than ε₂ in both, and no such range is 0.05 eV wide. Within that stretch it comes nearest at 5.20 eV, where ε is −1.3 + 8.0i across c and 0.89 + 5.4i along c.", "The remaining notes are on the crystal's structure and ground state.", "The magnetic order is undecided, since the lowest states are too close to rank with confidence."]}, "run_times": {"this_property": ["r²SCAN single point with independent-particle optics (8 atoms, 2,166 k-points, 1,083-point k-mesh for the optics, 117 bands, k·p interpolation between the k-points, spin-polarised): 86 s on 16 vCPUs (AMD EPYC)."]}}